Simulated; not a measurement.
{"material": "amorphous SiO₂/largely crystalline HfO₂ with an oxide layer of 50% Al and 50% Po", "family": "dipole layers between amorphous silica and largely crystalline hafnia", "design": {"dopant": "Al", "codopant": "Po", "share": 50}, "added_cations_1e14_per_cm2": {"Al": 3.63, "Po": 3.63}, "method": "Learned potentials made this structure. NEP89 quenched the two films, and PET-MAD relaxed them, and then, with every mass set to 25 u, melted the middle of the stack at 5000 K, held it at 3200 K for 4.5 ps, cooled it to 1400 K in 9 ps and then to 100 K, and relaxed it. r²SCAN at 500 eV (PAW, Γ point, dipole correction) then relaxed it for up to 12 steps, towards 0.12 eV/Å. Atoms tagged 0 stayed where the potentials put them, and those tagged 2 moved as one body. The undoped stacks' and crystalline oxides' values were calculated beforehand in the DFT code, with the same PAW files. A threshold shift is the vacuum step of a blank, which is the same stack with a layer of HfO₂, less this stack's.", "check_against_measurements": "This method missed its check: for six elements, differences between mean shifts were 0.32 V off, where 0.25 was allowed and predicting no change gives 0.44. That supports a large change's direction, and not its size. The other quantities are unchecked. Measured with Al alone, in other stacks: +40 mV for each 10¹⁴/cm² (Suarez-Segovia et al., IEEE Electron Device Letters), and +0.12 V for 0.56 nm of its oxide (Zheng et al., IEEE Transactions on Electron Devices, 2022). No measured shift was compared for Po.", "limits": "There is no silicon channel, gate metal or fixed charge, and the layer was put at the interface by hand. The potentials have no explicit long-range electrostatics. PET-MAD's energies favour large dipoles more than r²SCAN's do, so it probably exaggerates differences between layers. The slab's free faces can set its gap. The melt's height is fixed by an assumed volume for each oxide, which the added thickness mostly repeats.", "note": "This is one small glass. Its step scatters from glass to glass by 0.6 to 1.2 V, depending on the layer, so only the mean of many is a prediction. A state's shares are as the DFT code divides it among the atoms, and another division would give other shares.", "zero_of_the_shifts": "The blank only adds HfO₂ to HfO₂, which should shift nothing, yet its vacuum step lies 0.26 ± 0.05 V from that of the stack with no layer, for an unknown cause. So the zero of these shifts is unsure by about that much, and those from the blank were mostly more negative than the measured ones.", "threshold_shift_of_all_cells_V": {"mean": -0.625, "standard_error": 0.078, "cells": 123, "mean_from_the_stack_with_no_layer": -0.358}, "r2SCAN": {"vacuum_step_hafnia_less_silica_eV": -0.545, "slab_gap_eV": 3.707, "highest_filled_state_shares": {"Si": 0.0, "O": 0.94, "Hf": 0.06, "Po": 0.0, "Al": 0.0}, "lowest_empty_state_shares": {"Si": 0.02, "O": 0.44, "Hf": 0.04, "Po": 0.49, "Al": 0.0}, "threshold_shift_V": -1.476, "largest_force_left_eV_per_angstrom": 0.085, "dopants": {"Al": {"effective_coordination_number": 4.3, "oxygen_bond_angstrom": 1.805, "share_of_its_oxygens_on_Si": 0.18, "share_of_its_oxygens_on_Hf": 0.65}, "Po": {"effective_coordination_number": 3.39, "oxygen_bond_angstrom": 2.043, "share_of_its_oxygens_on_Si": 0.31, "share_of_its_oxygens_on_Hf": 0.31}}, "Si_O_Si_bridges": 44, "oxygens_on_one_Si": 8, "O_O_bonds": 0}, "structure_from_the_learned_potentials": {"cell_angstrom": [10.5, 10.5, 29.0], "elements": "Si O O Si O O Si O O O O O O O O O O O Si Si O Si O O O O Si Si O O Si O O Si Si O Si O Si Si O O O O Si Si O O O O O O O Si Si O O O Si Si Si O O Si O O O Si O O O Si O Hf Hf O Hf O O O Hf O O Hf O O O O O O Hf Hf Hf O O O O Hf O Hf Hf O O Hf Hf O O Hf O Hf Hf O Hf O Hf O Hf O O O O O Hf O O Hf O O O Hf O O O O O O O O O O O Hf O Hf Po O O O O Al O O O O O Po O O O Al O Al Po Po Al O", "tags": "1101100101110010011011110110010001000101000001111001001000110110100010101112221221122122211212112222111212211222211211112211221211212112212211121111111111111111111111", "positions_angstrom": [[2.305, 0.478, 10.664], [1.743, 4.864, 10.17], [6.627, 9.704, 5.371], [1.058, 10.169, 15.852], [5.627, 6.02, 11.43], [6.718, 4.893, 7.565], [4.509, 2.993, 8.278], [5.9, 2.877, 9.081], [7.6, 8.615, 7.663], [7.16, 8.308, 12.43], [0.965, 3.298, 15.496], [6.682, 9.466, 10.072], [5.556, 5.339, 5.228], [1.045, 4.351, 5.889], [3.6, 10.2, 9.93], [8.348, 3.036, 8.228], [1.243, 9.675, 5.502], [7.4, 4.511, 10.226], [9.75, 4.737, 12.005], [0.204, 8.68, 6.279], [0.997, 7.468, 10.118], [6.139, 9.279, 11.614], [2.756, 0.328, 12.184], [8.431, 5.743, 11.977], [4.457, 6.346, 7.348], [8.835, 10.384, 13.264], [1.539, 6.232, 11.038], [7.862, 9.688, 6.448], [9.864, 2.401, 6.192], [10.138, 3.694, 10.747], [4.021, 10.445, 8.388], [7.293, 3.114, 5.78], [2.915, 6.08, 5.255], [1.039, 3.391, 9.872], [3.371, 5.82, 8.41], [4.822, 3.277, 6.699], [7.117, 3.914, 8.809], [9.223, 8.879, 9.857], [1.555, 5.878, 6.144], [4.316, 6.959, 11.153], [3.652, 4.265, 8.828], [3.831, 10.454, 5.267], [1.917, 5.953, 7.726], [3.85, 1.557, 8.477], [6.113, 4.17, 6.226], [2.907, 0.474, 13.787], [3.754, 6.814, 9.634], [0.041, 5.631, 17.976], [4.736, 8.456, 11.58], [1.891, 1.73, 6.12], [5.171, 9.845, 7.406], [1.849, 2.065, 10.422], [8.015, 0.734, 6.937], [0.844, 2.901, 6.625], [7.191, 5.94, 10.951], [9.223, 9.119, 5.77], [2.683, 10.059, 7.552], [0.941, 3.118, 8.238], [0.309, 8.825, 9.509], [7.749, 8.512, 9.288], [2.395, 0.167, 6.066], [0.438, 5.848, 12.141], [6.15, 6.81, 17.684], [8.362, 2.306, 6.758], [1.009, 10.104, 10.206], [4.749, 7.971, 5.349], [0.517, 7.113, 5.887], [4.431, 6.442, 5.733], [7.425, 7.007, 9.762], [0.293, 8.938, 7.886], [10.078, 0.189, 16.283], [5.069, 9.499, 5.807], [5.176, 9.256, 17.706], [9.478, 0.5, 18.146], [8.895, 7.794, 18.703], [3.676, 9.184, 21.953], [4.794, 7.436, 22.241], [6.159, 0.433, 23.714], [2.276, 4.048, 19.952], [3.675, 5.689, 21.953], [4.791, 0.434, 22.239], [0.176, 2.254, 18.106], [2.834, 9.044, 18.265], [7.457, 9.178, 23.342], [3.676, 2.186, 21.951], [10.291, 7.355, 20.15], [8.927, 5.682, 21.953], [6.203, 2.178, 21.755], [8.601, 0.428, 23.764], [10.181, 3.946, 20.052], [3.928, 7.35, 17.914], [2.209, 9.183, 23.346], [6.114, 5.749, 19.542], [3.352, 3.936, 23.765], [7.741, 4.958, 18.567], [7.437, 7.401, 19.963], [8.601, 3.927, 23.763], [4.791, 3.937, 22.239], [8.606, 7.43, 23.77], [7.454, 2.178, 23.34], [6.646, 2.182, 16.308], [10.472, 9.081, 18.317], [5.006, 0.211, 19.945], [2.206, 2.185, 23.341], [7.231, 5.7, 16.414], [0.91, 3.935, 23.715], [8.928, 9.178, 21.952], [1.416, 9.018, 19.682], [6.748, 9.533, 15.249], [10.045, 7.43, 22.245], [10.041, 3.93, 22.24], [0.957, 9.173, 21.762], [7.456, 5.679, 23.342], [5.106, 0.984, 16.608], [6.156, 9.122, 19.556], [3.358, 7.437, 23.772], [3.747, 0.37, 18.21], [2.229, 0.434, 16.716], [8.923, 4.356, 16.148], [2.322, 7.133, 19.54], [6.205, 9.176, 21.758], [6.164, 7.43, 23.715], [9.347, 3.847, 18.119], [5.192, 3.986, 20.163], [6.16, 3.933, 23.713], [2.206, 5.685, 23.345], [10.264, 0.571, 20.058], [0.953, 2.178, 21.757], [2.304, 0.398, 19.794], [1.356, 2.15, 19.714], [6.204, 5.68, 21.757], [7.945, 9.638, 18.649], [0.954, 5.679, 21.759], [3.255, 2.384, 18.419], [4.238, 5.363, 18.33], [3.352, 0.436, 23.764], [8.926, 2.177, 21.949], [6.073, 0.271, 12.251], [0.915, 7.429, 23.72], [0.91, 0.435, 23.715], [7.09, 6.66, 14.726], [1.073, 5.649, 19.73], [4.911, 7.5, 19.958], [10.042, 0.429, 22.24], [8.088, 8.424, 14.289], [3.236, 2.081, 14.026], [4.031, 10.042, 14.44], [9.642, 3.881, 13.355], [0.967, 8.5, 15.827], [0.294, 6.89, 16.556], [3.308, 4.988, 14.634], [4.254, 7.819, 15.869], [0.4, 6.028, 15.012], [8.099, 2.046, 17.723], [8.961, 7.206, 16.774], [2.598, 6.949, 14.824], [1.42, 0.074, 14.315], [6.078, 4.02, 16.338], [2.207, 6.546, 16.807], [10.233, 4.397, 14.923], [2.905, 6.578, 11.914], [5.066, 9.53, 15.794], [7.783, 1.388, 12.666], [2.932, 3.236, 15.662], [3.819, 3.878, 19.121], [7.142, 1.992, 14.44]]}, "structure_after_r2SCAN": {"cell_angstrom": [10.5, 10.5, 29.0], "elements": "Si O O Si O O Si O O O O O O O O O O O Si Si O Si O O O O Si Si O O Si O O Si Si O Si O Si Si O O O O Si Si O O O O O O O Si Si O O O Si Si Si O O Si O O O Si O O O Si O Hf Hf O Hf O O O Hf O O Hf O O O O O O Hf Hf Hf O O O O Hf O Hf Hf O O Hf Hf O O Hf O Hf Hf O Hf O Hf O Hf O O O O O Hf O O Hf O O O Hf O O O O O O O O O O O Hf O Hf Po O O O O Al O O O O O Po O O O Al O Al Po Po Al O", "tags": "1101100101110010011011110110010001000101000001111001001000110110100010101112221221122122211212112222111212211222211211112211221211212112212211121111111111111111111111", "positions_angstrom": [[2.237, 0.454, 10.652], [1.706, 4.836, 10.166], [6.627, 9.704, 5.371], [0.597, 10.103, 15.785], [5.562, 5.998, 11.424], [6.718, 4.893, 7.565], [4.509, 2.993, 8.278], [5.904, 2.872, 9.069], [7.6, 8.615, 7.663], [7.038, 8.252, 12.412], [0.557, 3.296, 15.614], [6.614, 9.443, 10.06], [5.556, 5.339, 5.228], [1.045, 4.351, 5.889], [3.563, 10.215, 9.933], [8.348, 3.036, 8.228], [1.243, 9.675, 5.502], [7.369, 4.516, 10.23], [9.66, 4.699, 11.998], [0.204, 8.68, 6.279], [0.909, 7.419, 10.14], [6.04, 9.245, 11.597], [2.557, 0.295, 12.197], [8.394, 5.776, 11.958], [4.457, 6.346, 7.348], [8.606, 10.272, 13.452], [1.47, 6.183, 11.05], [7.862, 9.688, 6.448], [9.864, 2.401, 6.192], [10.082, 3.675, 10.729], [4.021, 10.445, 8.388], [7.293, 3.114, 5.78], [2.915, 6.08, 5.255], [0.994, 3.373, 9.871], [3.371, 5.82, 8.41], [4.822, 3.277, 6.699], [7.117, 3.914, 8.809], [9.173, 8.85, 9.848], [1.555, 5.878, 6.144], [4.244, 6.934, 11.164], [3.652, 4.265, 8.828], [3.831, 10.454, 5.267], [1.917, 5.953, 7.726], [3.85, 1.557, 8.477], [6.113, 4.17, 6.226], [2.544, 0.435, 13.81], [3.71, 6.811, 9.635], [-0.502, 5.583, 17.948], [4.628, 8.442, 11.558], [1.891, 1.73, 6.12], [5.171, 9.845, 7.406], [1.794, 2.043, 10.406], [8.015, 0.734, 6.937], [0.844, 2.901, 6.625], [7.133, 5.948, 10.951], [9.223, 9.119, 5.77], [2.683, 10.059, 7.552], [0.941, 3.118, 8.238], [0.256, 8.787, 9.506], [7.696, 8.501, 9.288], [2.395, 0.167, 6.066], [0.401, 5.753, 12.176], [5.61, 6.646, 17.605], [8.362, 2.306, 6.758], [0.958, 10.072, 10.175], [4.749, 7.971, 5.349], [0.517, 7.113, 5.887], [4.431, 6.442, 5.733], [7.349, 6.992, 9.739], [0.293, 8.938, 7.886], [9.615, 0.12, 16.231], [5.069, 9.499, 5.807], [4.689, 9.131, 17.694], [8.985, 0.39, 18.097], [8.388, 7.688, 18.661], [3.133, 9.089, 21.922], [4.251, 7.34, 22.211], [5.616, 0.338, 23.684], [1.74, 3.951, 19.904], [3.132, 5.594, 21.923], [4.248, 0.339, 22.209], [-0.334, 2.147, 18.087], [2.329, 8.949, 18.262], [6.914, 9.083, 23.312], [3.133, 2.091, 21.921], [9.761, 7.271, 20.12], [8.384, 5.586, 21.923], [5.66, 2.083, 21.725], [8.058, 0.333, 23.734], [9.639, 3.865, 20.007], [3.408, 7.255, 17.897], [1.666, 9.088, 23.316], [5.593, 5.64, 19.498], [2.809, 3.841, 23.735], [7.206, 4.833, 18.496], [6.918, 7.285, 19.896], [8.058, 3.832, 23.733], [4.248, 3.842, 22.209], [8.063, 7.335, 23.74], [6.911, 2.083, 23.31], [6.2, 2.056, 16.251], [9.981, 8.956, 18.248], [4.489, 0.111, 19.913], [1.663, 2.09, 23.311], [6.715, 5.555, 16.36], [0.367, 3.84, 23.685], [8.385, 9.083, 21.922], [0.89, 8.932, 19.662], [6.339, 9.37, 15.27], [9.502, 7.335, 22.214], [9.498, 3.835, 22.21], [0.414, 9.078, 21.732], [6.913, 5.584, 23.312], [4.679, 0.864, 16.604], [5.659, 9.035, 19.555], [2.815, 7.342, 23.742], [3.247, 0.267, 18.183], [1.761, 0.319, 16.68], [8.436, 4.231, 16.094], [1.794, 7.037, 19.532], [5.662, 9.081, 21.728], [5.621, 7.335, 23.685], [8.838, 3.741, 18.091], [4.656, 3.901, 20.127], [5.617, 3.838, 23.683], [1.663, 5.59, 23.315], [9.754, 0.44, 20.01], [0.41, 2.083, 21.727], [1.793, 0.307, 19.76], [0.837, 2.048, 19.697], [5.661, 5.585, 21.727], [7.448, 9.534, 18.624], [0.411, 5.584, 21.729], [2.748, 2.29, 18.366], [3.682, 5.251, 18.273], [2.809, 0.341, 23.734], [8.383, 2.082, 21.919], [5.96, 0.234, 12.232], [0.372, 7.334, 23.69], [0.367, 0.34, 23.684], [6.671, 6.531, 14.662], [0.54, 5.562, 19.71], [4.402, 7.4, 19.903], [9.499, 0.334, 22.21], [7.725, 8.277, 14.381], [2.803, 2.05, 14.083], [3.648, 9.987, 14.461], [9.419, 3.793, 13.301], [0.458, 8.437, 15.732], [-0.206, 6.837, 16.533], [2.808, 4.961, 14.611], [3.734, 7.738, 15.84], [-0.126, 5.978, 14.984], [7.602, 1.944, 17.698], [8.442, 7.141, 16.712], [2.085, 6.905, 14.812], [1.033, 0.008, 14.256], [5.562, 3.875, 16.25], [1.674, 6.494, 16.776], [9.803, 4.315, 14.939], [2.835, 6.544, 11.915], [4.644, 9.417, 15.806], [7.657, 1.278, 12.745], [2.52, 3.243, 15.677], [3.287, 3.781, 19.091], [6.855, 1.922, 14.42]]}, "run_times": ["melt and quench of 2 cells with the learned potential PET-MAD, 64 runs (166 atoms): 2,505 to 5,119 s each on 4 vCPUs (AMD EPYC, Intel Xeon).", "r²SCAN relaxation, 127 runs (166 atoms): 404 to 3,787 s each on 16 vCPUs (AMD EPYC, Intel Xeon).", "HSE06 single point, 4 runs (166 atoms): 652 to 1,815 s each on 16 vCPUs (AMD EPYC, Intel Xeon)."]}